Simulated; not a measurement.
{"formula": "KNaMnBr4", "space_group": "P2_1/m", "property": "magnetic ordering temperature, exchange couplings and magnons", "method": {"name": "r²SCAN+U+rVV10 (U = 1.7 eV on Mn) fit to collinear orders' energies, with a classical Monte Carlo", "program": "The DFT code and UppASD 6.0.2", "known_error": "On oxides and fluorides with a U it was mostly too low, and came within a quarter of the measured ordering temperature for 7 of 9 in our first test but only 1 of 11 in a second, where it gave 0.1 to 2 times the measured one, and it was far too high for a ferromagnetic iodide."}, "notes": ["These values belong to the calculated collinear order, which may well not be the real one, and another order would have others.", "The couplings are from the energies of collinear orders, with the relaxed crystal held. 17 runs were made, in cells of up to 28 atoms. The k-meshes have 12 to 24 points.", "The model leaves out anisotropy, which can hold a collinear order against a small gain.", "The Curie–Weiss temperature is much rougher than an ordering temperature, and can have the wrong sign where couplings compete.", "A coupling's neighbours are the number of such pairs that an atom of its first site has, on average.", "With the same couplings, quantum spins S would have mean-field and Curie–Weiss temperatures (S + 1)/S times as large as these classical ones.", "With a U the couplings and magnons may still be too strong. Classical spins order too low, which can hide that in the temperature.", "The remaining notes are on the crystal's structure and ground state.", "In our tests on five chlorides and bromides, the gap in r²SCAN with a U was up to 1.5 eV too narrow.", "r²SCAN+U+rVV10 can choose the wrong magnetic order, or give one to a crystal that really has none."], "caution": "Some of these results are doubtful; see the notes after them.", "values": {"neel_temperature_K": null, "mean_field_temperature_K": null, "curie_weiss_temperature_K": -5.4, "model_keeps_the_order": false, "magnon_bandwidth_meV": null, "mean_spins_with_what_they_induce_μB": {"Mn": 5.0}, "chief_couplings": [{"pair": "Mn–Mn", "distance_Å": 5.48, "neighbours": 2, "spins": "opposed", "J_meV": -0.38}, {"pair": "Mn–Mn", "distance_Å": 6.32, "neighbours": 2, "spins": "parallel", "J_meV": 0.04}, {"pair": "Mn–Mn", "distance_Å": 6.77, "neighbours": 2, "spins": "parallel", "J_meV": -0.01}, {"pair": "Mn–Mn", "distance_Å": 7.1, "neighbours": 2, "spins": "opposed", "J_meV": -0.08}, {"pair": "Mn–Mn", "distance_Å": 7.36, "neighbours": 2, "spins": "parallel", "J_meV": -0.22}, {"pair": "Mn–Mn", "distance_Å": 8.43, "neighbours": 2, "spins": "opposed", "J_meV": -0.03}, {"pair": "Mn–Mn", "distance_Å": 8.65, "neighbours": 2, "spins": "parallel", "J_meV": -0.02}]}, "structure": {"cell": {"a": 7.1, "b": 7.355, "c": 8.654, "beta": 106.62}, "sites": [["K", "2e", 0.2274, 0.25, 0.0516], ["Na", "2e", 0.2225, 0.25, 0.5585], ["Mn", "2e", 0.7615, 0.25, 0.6747], ["Br", "2e", 0.5354, 0.25, 0.3977], ["Br", "2e", 0.5698, 0.25, 0.8742], ["Br", "4f", -0.0078, 0.4944, 0.271]], "relaxed_in": "r²SCAN+U+rVV10 (U = 1.7 eV on Mn)", "starting_structure": "a calculated one from the Alexandria database"}, "ground_state": {"method": "r²SCAN+U+rVV10", "program": "dft", "energy_above_hull_meV_per_atom": 64, "magnetic_order": "antiferromagnetic"}, "notes_on_the_results": {"notes": ["They are fitted to E = −Σ J e·e over pairs of unit vectors, so a positive J favours parallel spins. There are 7 couplings, out to 8.7 Å, which take in those of longer bonds. The fit misses the energies by 0.00 meV per spin, where those energies span 1.0 meV per spin.", "All of one atom's couplings add up to: Mn +0.57 meV. In such a sum each counts as positive where it favours this order. In the model, parallel spins lie 0.98 meV per spin above this order, with the structure held.", "Cooled in UppASD, the model ends in a spiral or canted state, 0.12 meV per spin below this order. That gain is 29.9% of the cooled state's energy. In that state the Mn–Mn pairs at 5.48 Å that are opposed in this order have a mean cosine of −0.45, and the Mn–Mn pairs at 7.36 Å that are parallel in this order have a mean cosine of −0.60.", "In a classical Monte Carlo (UppASD) the cooled state orders at 1.2 K, against 3.1 K in mean field. Since that state isn't the collinear order that was calculated, neither of its temperatures is given as a value."]}, "run_times": {"this_property": ["r²SCAN+U+rVV10 single point, 15 runs (28 atoms, 12 k-points, spin-polarised): 11 to 28 s each on 16 vCPUs (Intel Xeon), summing to 4.2 min.", "r²SCAN+U+rVV10 single point, 2 runs (14 atoms, 24 k-points, spin-polarised): 22 to 43 s each on 4 vCPUs (Intel Xeon).", "UppASD, classical Heisenberg Monte Carlo temperature scan with the model's ground state (4 spins and 28 couplings per cell, supercells of some thousands of spins): 42 s on 16 vCPUs (Intel Xeon).", "Together these used 82 vCPU-minutes."]}}